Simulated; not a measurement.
{"formula": "HfNbSe4", "space_group": "P2/m", "property": "orbital make-up of the electronic states", "method": {"name": "r²SCAN+rVV10, with Löwdin's projections of the states", "program": "our DFT code", "known_error": "In our tests on 61 crystals, our DFT code and VASP agreed within 0.05 eV on a centre and 1 point on a share nine times in ten, but another choice of orbitals often changes a share by 10 to 60% of itself, and typically moves a centre by 0.1 eV, or by 0.3 for an early metal's d and 0.7 for a metal's p."}, "notes": ["Our DFT code projects the states on free atoms' orbitals, made orthogonal by Löwdin's method, and our own script averages over energy, so counts and shares are approximate.", "A shell's centre is the mean energy of the middle 80% of its filled states, over all its element's atoms, and its marks are the means around their 10% and 90% points. Its count includes its share of the bonds, so a formally empty shell has one too.", "Energies are from the Fermi level, and states are counted down to −17 eV. A shell may have gaps between its marks, so its centre is a mean and needn't be a level. Weight in a distant band can pull a mark far out, and the centre too.", "Densities of states are of both spins, and are converged to about 5%, except beside narrow peaks and in dips. Those at the Fermi level are averaged over about 0.1 eV, so beside a steep edge they take in its tail.", "The rest of the states lies in shells that aren't named, such as most elements' outer s, or in no orbital, as between the atoms. Most metals' empty p shells aren't projected on, so their neighbours' counts and shares take in part of that weight.", "These states are calculated without spin–orbit coupling, which would split Hf 5d and Se 4p."], "structure": {"cell": {"a": 6.281, "b": 3.606, "c": 6.705, "beta": 107.61}, "sites": [["Hf", "1a", 0, 0, 0], ["Nb", "1e", 0.5, 0.5, 0], ["Se", "2m", 0.2561, 0, 0.7494], ["Se", "2n", 0.254, 0.5, 0.2524]], "relaxed_in": "r²SCAN+rVV10", "starting_structure": "a calculated one from the Alexandria database"}, "values": {"filled_shells": {"Hf 5d": {"electrons_per_atom": 2.8, "centre_eV": null, "lower_mark_eV": null, "upper_mark_eV": -1.6}, "Nb 4d": {"electrons_per_atom": 4.0, "centre_eV": null, "lower_mark_eV": null, "upper_mark_eV": -0.5}, "Se 4p": {"electrons_per_atom": 4.4, "centre_eV": -3.31, "lower_mark_eV": -5.1, "upper_mark_eV": -1.6}}, "states_at_the_fermi_level_per_eV_per_atom": 0.39, "mean_states_per_eV_per_atom_in_ranges_from_the_fermi_level": {"−1.5 to 0 eV": 0.25, "−0.3 to 0 eV": 0.36, "0 to 0.3 eV": 0.49, "0 to 1.5 eV": 0.57}, "shares_at_the_fermi_level_percent": {"Nb 4d": 55, "Se 4p": 26, "Hf 5d": 15, "the rest": 4}, "states_at_the_fermi_level_per_eV_per_atom_of_its_element": {"Hf 5d": 0.34, "Nb 4d": 1.29, "Se 4p": 0.15}}, "ground_state": {"method": "r²SCAN+rVV10", "program": "our DFT code", "energy_above_hull_meV_per_atom": 72, "magnetic_order": "none"}, "notes_on_the_results": {"notes": ["Part of Hf 5d lies far down, among the s bands, which pull its lower mark down to −11.2 eV, and can pull its centre too, which comes out at −4.03 eV, so neither is given as a value.", "Part of Nb 4d lies far down, among the s bands, which pull its lower mark down to −8.5 eV, and can pull its centre too, which comes out at −3.44 eV, so neither is given as a value.", "Within 1.5 eV of the Fermi level the density of states, per eV and atom and averaged over about 0.1 eV, is highest (0.72) at +1.05 eV. Within 1.5 eV of the Fermi level it is lowest (0.085) at −0.65 eV."]}, "run_times": {"this_property": ["Our DFT code, r²SCAN+rVV10 single point with density of states (6 atoms, 360 k-points, 2,178-point k-mesh for the density of states): 51 s on 16 vCPUs (Intel Xeon)."]}}